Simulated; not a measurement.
{"formula": "SrLaMgRuO6", "space_group": "Pc", "property": "electronic permittivity and Born charges", "method": {"name": "HSE06 perturbation theory, with the ions held, on the structure from r²SCAN, in its magnetic order", "program": "dft", "known_error": "In our tests of HSE06 on 15 magnetic insulators, beside four in which it gave no value or didn't finish, the electronic permittivity was typically 6% from the measured one, and no crystal's mean error was much over 10%, except in two compounds of Eu, whose values were 20 and 51% too high, but no tested crystal had a moment on a 4d or 5d metal."}, "notes": ["The indices and the reflectance, at normal incidence, hold well below the gap and above the vibrations, and the polarisability is by Clausius and Mossotti's relation. A single permittivity is a mean over directions, and the single index and the reflectance follow from the mean electronic permittivity. The principal indices are listed lowest first, and the birefringence is their spread.", "Tensors have x along a and y in the plane of a and b, and a Born tensor is that of the atom at its site's listed position, with a row for each direction of the field. An element's sites are numbered in the structure's order.", "The structure's stability wasn't tested in HSE06.", "The remaining notes are on the crystal's structure and ground state.", "r²SCAN can choose the wrong magnetic order, or give one to a crystal that really has none."], "caution": "Some of these results are doubtful; see the notes after them.", "values": {"electronic_permittivity": 4.87, "refractive_index": 2.21, "principal_refractive_indices": [2.194, 2.206, 2.217], "birefringence": 0.023, "reflectance_below_the_gap": 0.141, "electronic_polarisability_Å3_per_formula_unit": 16.5, "electronic_permittivity_tensor": [[4.89, 0, -0.04], [0, 4.87, 0], [-0.04, 0, 4.84]], "born_charges_e": [{"site": "Sr", "mean": 2.51, "tensor": [[2.56, 0.11, -0.09], [0.09, 2.5, -0.07], [0.08, -0.11, 2.47]]}, {"site": "La", "mean": 4.26, "tensor": [[4.4, 0.27, -0.35], [0.3, 4.18, -0.03], [0.23, -0.32, 4.18]]}, {"site": "Mg", "mean": 2.89, "tensor": [[2.89, 0.21, 0.33], [-0.19, 2.91, -0.02], [-0.3, -0.06, 2.89]]}, {"site": "Ru", "mean": 5.41, "tensor": [[5.45, -0.03, 0.11], [0.22, 5.34, 0.12], [-0.27, -0.05, 5.44]]}, {"site": "O1", "mean": -2.48, "tensor": [[-2.94, 0.79, -0.01], [0.73, -2.53, -0.4], [0.05, -0.29, -1.97]]}, {"site": "O2", "mean": -2.55, "tensor": [[-2.32, 0.71, 0.1], [0.77, -3.33, -0.66], [0.12, -0.57, -2.01]]}, {"site": "O3", "mean": -2.49, "tensor": [[-2.59, 0.75, 0.42], [0.8, -2.88, -0.14], [0.49, -0.1, -2.0]]}, {"site": "O4", "mean": -2.52, "tensor": [[-3.12, 0.66, 0.48], [0.73, -2.41, -0.08], [0.6, 0.01, -2.02]]}, {"site": "O5", "mean": -2.49, "tensor": [[-1.79, 0.04, -0.36], [0.08, -2.12, -0.18], [-0.35, -0.25, -3.55]]}, {"site": "O6", "mean": -2.54, "tensor": [[-2.55, 0.08, -0.63], [0.09, -1.65, -0.1], [-0.65, -0.05, -3.44]]}]}, "structure": {"cell": {"a": 5.578, "b": 5.581, "c": 9.638, "beta": 125.26}, "sites": [["Sr", "2a", 0, 0.2258, 0], ["La", "2a", 0.4902, 0.2804, 0.5006], ["Mg", "2a", 0.7459, 0.2472, 0.2502], ["Ru", "2a", 0.2462, 0.2494, 0.75], ["O", "2a", 0.0103, 0.4689, 0.7818], ["O", "2a", 0.0745, 0.0278, 0.2865], ["O", "2a", 0.4304, 0.4816, 0.2159], ["O", "2a", 0.485, 0.0398, 0.713], ["O", "2a", 0.5471, 0.2641, 0.9928], ["O", "2a", 0.9294, 0.2413, 0.5064]], "relaxed_in": "r²SCAN", "starting_structure": "a calculated one from the Materials Project"}, "ground_state": {"method": "r²SCAN", "program": "dft", "energy_above_hull_meV_per_atom": 0, "magnetic_order": "antiferromagnetic"}, "notes_on_the_results": {"notes": ["Where the gap without exact exchange is narrow or closed, as it is here, HSE06's electronic permittivity can be far off.", "The remaining notes are on the crystal's structure and ground state.", "Without a U, the gap in r²SCAN of a compound with moments on an open d shell can be several times too narrow.", "The ground state leaves out spin–orbit coupling, which is strong on Ru, and can change or remove the moments, and with them the order and any gap."]}, "run_times": {"this_property": ["HSE06 single point (40 atoms, 16 k-points, spin-polarised): 2.5 min on 16 vCPUs (AMD EPYC).", "HSE06 DFPT permittivity and Born charges with their ground state (40 atoms, 16 k-points, further k-points of its own for the field's response, spin-polarised): 11 min on 32 vCPUs (AMD EPYC).", "Together these used 6.6 vCPU-hours."]}}